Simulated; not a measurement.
{"formula": "PdIn", "space_group": "Pm-3m", "property": "the elastic constants, and the bulk, shear and Young's moduli, in a hybrid", "method": {"name": "small strains in a hybrid, starting from the crystal as relaxed in HSEsol", "program": "dft", "run_in": "HSEsol", "as_run": ["The DFT code strained the relaxed crystal in HSEsol. Its stresses are corrected for a coarse k-mesh by runs of r²SCAN. r²SCAN has next to no gap there, so a second coarse mesh checks that correction."], "in_general": "The crystal is strained slightly along each independent direction, in the hybrid that relaxed it and its own magnetic order. Each cell's atoms are relaxed on a coarse k-mesh, and r²SCAN's change of stress on a fine one corrects for that, except in a magnetic or correlated insulator, or where a strain nearly closes r²SCAN's gap. The moduli are Hill's means at 0 K. The DFT code relaxes the crystal and each strained cell's atoms, and gives the stresses. Our own scripts combine them and fit the constants.", "caveats": ["Those differ slightly, which adds to the error of any difference between the runs, and can by itself fail a check."]}, "caution": "Some of these results are doubtful; see the notes after them.", "values": {"bulk_modulus_in_GPa": 147, "shear_modulus_in_GPa": 41, "Young's_modulus_in_GPa": 113}, "structure": {"cell": {"a": 3.234}, "sites": [["Pd", "1a", 0, 0, 0], ["In", "1b", 0.5, 0.5, 0.5]], "relaxed_in": "HSEsol", "starting_structure": "a calculated one from the Materials Project"}, "notes_on_the_results": {"notes": ["The DFT code strained the relaxed crystal in HSEsol. Its stresses are corrected for a coarse k-mesh by runs of r²SCAN. r²SCAN has next to no gap there, so a second coarse mesh checks that correction.", "Elastic constants in GPa (atoms relaxed under strains of about 2%): C₁₁ = 174, C₁₂ = 133, C₄₄ = 65.4.", "A polycrystal, by Hill's mean: bulk modulus 147 GPa, shear modulus 41.1 GPa, Young's modulus 113 GPa, Poisson's ratio 0.37. The crystal is so anisotropic that the mean is only a rough guide, since Reuss's and Voigt's bounds put the shear modulus between 34.8 and 47.4 GPa.", "With 2,048 k-points on the coarse mesh in place of 1,372, the bulk and shear moduli are 147 and 41.2 GPa, and single strains' stiffnesses move by up to 7%.", "Held at HSEsol's lattice and not its own, and with its atoms relaxed, r²SCAN gives a bulk modulus of 158 GPa and a shear modulus of 40.6 GPa."], "on_the_method": {"caveats": ["With 2,048 k-points on the coarse mesh in place of 1,372, the bulk and shear moduli are 147 and 41.2 GPa, and single strains' stiffnesses move by up to 7%."]}}, "run_times": {"this_calculation": ["r²SCAN relaxation in a fixed cell for the elastic constants (2 atoms, 25×25×25 k-mesh, 1 step): 7 s on 4 vCPUs (AMD EPYC).", "r²SCAN relaxation in a fixed cell for the elastic constants, 2 runs (2 atoms, 25×25×25 k-mesh, 1 step): 15 to 16 s each on 16 vCPUs (AMD EPYC).", "HSEsol relaxation in a fixed cell for the elastic constants, 2 runs (2 atoms, 1,372 k-points, 1 step): 56 to 90 s each on 16 vCPUs.", "r²SCAN single point for the elastic constants, 4 runs (2 atoms): from 5 s (1,372 k-points) to 6 s (2,048 k-points) on 4 vCPUs (AMD EPYC), summing to 22 s.", "r²SCAN single point for the elastic constants, 2 runs (2 atoms, 25×25×25 k-mesh): 21 to 22 s each on 4 vCPUs (AMD EPYC).", "HSEsol single point for the elastic constants, 2 runs (2 atoms, 2,048 k-points): 66 s to 2.1 min each on 16 vCPUs (AMD EPYC).", "Together these used 1.7 vCPU-hours."]}}